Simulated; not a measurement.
{"formula": "Hf2ON2", "space_group": "P1", "property": "electric field gradients and quadrupole couplings", "method": {"name": "r²SCAN", "program": "dft", "known_error": "In our tests on 74 crystals, 83 quadrupole couplings of various elements lay typically 10% from the measured ones, and within 25% four times in five, though small ones can be far off."}, "notes": ["The gradients are for atoms at rest. Vzz is the tensor's principal value of largest size. A coupling is the size of eQVzz/h, for the isotope's tabulated quadrupole moment Q (Stone, IAEA, INDC(NDS)-0833, 2021). A site's number counts its element's sites in the structure's order.", "Spin–orbit coupling is left out, which can move the gradients at and beside Hf. In our tests it moved some heavy elements' by next to nothing, and Bi's in Bi₂Se₃ by over half.", "The remaining notes are on the crystal's structure and ground state.", "The gap in r²SCAN is typically 20 to 30% too narrow, by our tests."], "caution": "Some of these results are doubtful; see the notes after them.", "structure": {"cell": {"a": 8.692, "b": 8.699, "c": 8.705, "alpha": 109.37, "beta": 109.43, "gamma": 109.49}, "sites": [["Hf", "1a", 0, 0, 0], ["Hf", "1a", 0.004, 0.5056, 0.4976], ["Hf", "1a", 0.0392, 0.2836, 0.8261], ["Hf", "1a", 0.2161, 0.2498, 0.5337], ["Hf", "1a", 0.2348, 0.5273, 0.2793], ["Hf", "1a", 0.2521, 0.0325, 0.7731], ["Hf", "1a", 0.2779, 0.8137, 0.0359], ["Hf", "1a", 0.4586, 0.7832, 0.7499], ["Hf", "1a", 0.4927, 0.5639, 0.0685], ["Hf", "1a", 0.5048, 0.0689, 0.5698], ["Hf", "1a", 0.5454, 0.28, 0.3184], ["Hf", "1a", 0.7282, 0.754, 0.5351], ["Hf", "1a", 0.7534, 0.0337, 0.285], ["Hf", "1a", 0.7649, 0.534, 0.7853], ["Hf", "1a", 0.7865, 0.3151, 0.0321], ["Hf", "1a", 0.9709, 0.7928, 0.2543], ["O", "1a", 0.2861, 0.0893, 0.0632], ["O", "1a", 0.4735, 0.4806, 0.2675], ["O", "1a", 0.4802, 0.3078, 0.5491], ["O", "1a", 0.4974, 0.8058, 0.5146], ["O", "1a", 0.5319, 0.7943, 0.0097], ["O", "1a", 0.7027, 0.5218, 0.0054], ["O", "1a", 0.7134, 0.773, 0.8], ["O", "1a", 0.9768, 0.2681, 0.5551], ["N", "1a", 0.0138, 0.2634, 0.0581], ["N", "1a", 0.021, 0.7625, 0.0194], ["N", "1a", 0.0232, 0.5809, 0.2951], ["N", "1a", 0.2077, 0.7619, 0.7576], ["N", "1a", 0.2212, 0.9895, 0.5104], ["N", "1a", 0.2483, 0.5727, 0.0514], ["N", "1a", 0.2658, 0.5002, 0.5227], ["N", "1a", 0.2999, 0.308, 0.8179], ["N", "1a", 0.51, 0.0209, 0.3167], ["N", "1a", 0.5254, 0.0635, 0.8273], ["N", "1a", 0.7385, 0.259, 0.2385], ["N", "1a", 0.7564, 0.7999, 0.3241], ["N", "1a", 0.788, 0.2998, 0.7691], ["N", "1a", 0.7916, 0.5457, 0.5559], ["N", "1a", 0.9778, 0.9974, 0.7408], ["N", "1a", 0.9888, 0.0499, 0.2514]], "relaxed_in": "r²SCAN", "starting_structure": "a calculated one from the Materials Project"}, "values": {"sites": {"Hf1": {"Vzz_1e21_V_per_m2": 32.1, "asymmetry": 0.68, "isotope": "177Hf", "quadrupole_coupling_size_MHz": 2614, "highest_NQR_line_MHz": 533}, "Hf2": {"Vzz_1e21_V_per_m2": 25.9, "asymmetry": 0.58, "isotope": "177Hf", "quadrupole_coupling_size_MHz": 2107, "highest_NQR_line_MHz": 435}, "Hf3": {"Vzz_1e21_V_per_m2": -20.6, "asymmetry": 0.07, "isotope": "177Hf", "quadrupole_coupling_size_MHz": 1680, "highest_NQR_line_MHz": 360}, "Hf4": {"Vzz_1e21_V_per_m2": -21.3, "asymmetry": 0.74, "isotope": "177Hf", "quadrupole_coupling_size_MHz": 1739, "highest_NQR_line_MHz": 351}, "Hf5": {"Vzz_1e21_V_per_m2": 28.3, "asymmetry": 0.68, "isotope": "177Hf", "quadrupole_coupling_size_MHz": 2305, "highest_NQR_line_MHz": 470}, "Hf6": {"Vzz_1e21_V_per_m2": 31.1, "asymmetry": 0.3, "isotope": "177Hf", "quadrupole_coupling_size_MHz": 2531, "highest_NQR_line_MHz": 537}, "Hf7": {"Vzz_1e21_V_per_m2": -13.6, "asymmetry": 0.33, "isotope": "177Hf", "quadrupole_coupling_size_MHz": 1112, "highest_NQR_line_MHz": 236}, "Hf8": {"Vzz_1e21_V_per_m2": 18.5, "asymmetry": 0.78, "isotope": "177Hf", "quadrupole_coupling_size_MHz": 1511, "highest_NQR_line_MHz": 303}, "Hf9": {"Vzz_1e21_V_per_m2": -31.1, "asymmetry": 0.95, "isotope": "177Hf", "quadrupole_coupling_size_MHz": 2534, "highest_NQR_line_MHz": 490}, "Hf10": {"Vzz_1e21_V_per_m2": -24.3, "asymmetry": 0.71, "isotope": "177Hf", "quadrupole_coupling_size_MHz": 1978, "highest_NQR_line_MHz": 401}, "Hf11": {"Vzz_1e21_V_per_m2": -22.6, "asymmetry": 0.8, "isotope": "177Hf", "quadrupole_coupling_size_MHz": 1844, "highest_NQR_line_MHz": 368}, "Hf12": {"Vzz_1e21_V_per_m2": 15.1, "asymmetry": 0.77, "isotope": "177Hf", "quadrupole_coupling_size_MHz": 1231, "highest_NQR_line_MHz": 247}, "Hf13": {"Vzz_1e21_V_per_m2": 35.5, "asymmetry": 0.38, "isotope": "177Hf", "quadrupole_coupling_size_MHz": 2896, "highest_NQR_line_MHz": 612}, "Hf14": {"Vzz_1e21_V_per_m2": 32.6, "asymmetry": 0.01, "isotope": "177Hf", "quadrupole_coupling_size_MHz": 2655, "highest_NQR_line_MHz": 569}, "Hf15": {"Vzz_1e21_V_per_m2": 22.5, "asymmetry": 0.85, "isotope": "177Hf", "quadrupole_coupling_size_MHz": 1831, "highest_NQR_line_MHz": 362}, "Hf16": {"Vzz_1e21_V_per_m2": -18.3, "asymmetry": 0.23, "isotope": "177Hf", "quadrupole_coupling_size_MHz": 1487, "highest_NQR_line_MHz": 317}, "O1": {"Vzz_1e21_V_per_m2": 2.11, "asymmetry": 0.81, "isotope": "17O", "quadrupole_coupling_size_MHz": 1.31, "highest_NQR_line_MHz": 0.357}, "O2": {"Vzz_1e21_V_per_m2": -2.16, "asymmetry": 0.58, "isotope": "17O", "quadrupole_coupling_size_MHz": 1.34, "highest_NQR_line_MHz": 0.38}, "O3": {"Vzz_1e21_V_per_m2": 1.8, "asymmetry": 0.84, "isotope": "17O", "quadrupole_coupling_size_MHz": 1.11, "highest_NQR_line_MHz": 0.302}, "O4": {"Vzz_1e21_V_per_m2": 1.82, "asymmetry": 0.85, "isotope": "17O", "quadrupole_coupling_size_MHz": 1.13, "highest_NQR_line_MHz": 0.305}, "O5": {"Vzz_1e21_V_per_m2": -1.75, "asymmetry": 0.91, "isotope": "17O", "quadrupole_coupling_size_MHz": 1.08, "highest_NQR_line_MHz": 0.291}, "O6": {"Vzz_1e21_V_per_m2": 2.4, "asymmetry": 0.66, "isotope": "17O", "quadrupole_coupling_size_MHz": 1.49, "highest_NQR_line_MHz": 0.416}, "O7": {"Vzz_1e21_V_per_m2": 1.8, "asymmetry": 0.75, "isotope": "17O", "quadrupole_coupling_size_MHz": 1.11, "highest_NQR_line_MHz": 0.307}, "O8": {"Vzz_1e21_V_per_m2": 2.19, "asymmetry": 0.63, "isotope": "17O", "quadrupole_coupling_size_MHz": 1.36, "highest_NQR_line_MHz": 0.382}, "N1": {"Vzz_1e21_V_per_m2": 1.62, "asymmetry": 0.56, "Vzz_axis": "at 61° to its shortest bond (to Hf)", "isotope": "14N", "quadrupole_coupling_size_MHz": 0.803, "highest_NQR_line_MHz": 0.715}, "N2": {"Vzz_1e21_V_per_m2": 1.31, "asymmetry": 0.4, "Vzz_axis": "at 70° to its shortest bond (to Hf)", "isotope": "14N", "quadrupole_coupling_size_MHz": 0.649, "highest_NQR_line_MHz": 0.552}, "N3": {"Vzz_1e21_V_per_m2": 1.01, "asymmetry": 0.96, "Vzz_axis": "at 61° to its shortest bond (to Hf)", "isotope": "14N", "quadrupole_coupling_size_MHz": 0.499, "highest_NQR_line_MHz": 0.495}, "N4": {"Vzz_1e21_V_per_m2": 1.55, "asymmetry": 0.5, "Vzz_axis": "at 33° to its shortest bond (to Hf)", "isotope": "14N", "quadrupole_coupling_size_MHz": 0.768, "highest_NQR_line_MHz": 0.671}, "N5": {"Vzz_1e21_V_per_m2": 1.44, "asymmetry": 0.67, "Vzz_axis": "at 58° to its shortest bond (to Hf)", "isotope": "14N", "quadrupole_coupling_size_MHz": 0.71, "highest_NQR_line_MHz": 0.652}, "N6": {"Vzz_1e21_V_per_m2": 1.69, "asymmetry": 0.47, "Vzz_axis": "at 78° to its shortest bond (to Hf)", "isotope": "14N", "quadrupole_coupling_size_MHz": 0.834, "highest_NQR_line_MHz": 0.722}, "N7": {"Vzz_1e21_V_per_m2": -0.83, "asymmetry": 0.89, "Vzz_axis": "at 30° to its shortest bond (to Hf)", "isotope": "14N", "quadrupole_coupling_size_MHz": 0.41, "highest_NQR_line_MHz": 0.398}, "N8": {"Vzz_1e21_V_per_m2": 1.71, "asymmetry": 0.84, "Vzz_axis": "at 75° to its shortest bond (to Hf)", "isotope": "14N", "quadrupole_coupling_size_MHz": 0.847, "highest_NQR_line_MHz": 0.814}, "N9": {"Vzz_1e21_V_per_m2": 1.37, "asymmetry": 0.14, "Vzz_axis": "at 72° to its shortest bond (to Hf)", "isotope": "14N", "quadrupole_coupling_size_MHz": 0.679, "highest_NQR_line_MHz": 0.533}, "N10": {"Vzz_1e21_V_per_m2": 1.26, "asymmetry": 0.8, "Vzz_axis": "at 37° to its shortest bond (to Hf)", "isotope": "14N", "quadrupole_coupling_size_MHz": 0.622, "highest_NQR_line_MHz": 0.59}, "N11": {"Vzz_1e21_V_per_m2": -1.24, "asymmetry": 0.36, "Vzz_axis": "at 45° to its shortest bond (to Hf)", "isotope": "14N", "quadrupole_coupling_size_MHz": 0.612, "highest_NQR_line_MHz": 0.515}, "N12": {"Vzz_1e21_V_per_m2": 1.58, "asymmetry": 0.37, "Vzz_axis": "at 83° to its shortest bond (to Hf)", "isotope": "14N", "quadrupole_coupling_size_MHz": 0.779, "highest_NQR_line_MHz": 0.657}, "N13": {"Vzz_1e21_V_per_m2": -1.16, "asymmetry": 0.82, "Vzz_axis": "at 29° to its shortest bond (to Hf)", "isotope": "14N", "quadrupole_coupling_size_MHz": 0.576, "highest_NQR_line_MHz": 0.55}, "N14": {"Vzz_1e21_V_per_m2": -1.04, "asymmetry": 0.91, "Vzz_axis": "at 73° to its shortest bond (to Hf)", "isotope": "14N", "quadrupole_coupling_size_MHz": 0.515, "highest_NQR_line_MHz": 0.503}, "N15": {"Vzz_1e21_V_per_m2": 1.64, "asymmetry": 0.35, "Vzz_axis": "at 83° to its shortest bond (to Hf)", "isotope": "14N", "quadrupole_coupling_size_MHz": 0.811, "highest_NQR_line_MHz": 0.679}, "N16": {"Vzz_1e21_V_per_m2": 1.64, "asymmetry": 0.48, "Vzz_axis": "at 59° to its shortest bond (to Hf)", "isotope": "14N", "quadrupole_coupling_size_MHz": 0.81, "highest_NQR_line_MHz": 0.705}}}, "ground_state": {"method": "r²SCAN", "program": "dft", "energy_above_hull_meV_per_atom": 7, "magnetic_order": "none"}, "notes_on_the_results": {"notes": ["By Löwdin's projections, N15's p orbital along the axis of Vzz holds 1.42 electrons, and the two across it 1.45 each on average; N6's p orbital along the axis of Vzz holds 1.42 electrons, and the two across it 1.45 each on average; N8's p orbital along the axis of Vzz holds 1.41 electrons, and the two across it 1.45 each on average. These counts move charge from anions to cations, so they compare only between sites with like neighbours, and to about 0.03 electron. In our tests an imbalance of under 0.2 electron followed the gradient poorly.", "Where the asymmetry is near 1, Vzz's sign and axis say little.", "The remaining notes are on the crystal's structure and ground state.", "The crystal lies 7 meV per atom above another structure of this formula, one from the Materials Project in space group P1 too but with its atoms arranged differently."]}, "run_times": {"this_property": ["r²SCAN single point with electric field gradients (40 atoms, 96 k-points): 2.3 min on 16 vCPUs (Intel Xeon).", "r²SCAN single point (40 atoms, 96 k-points): 5.1 min on 16 vCPUs (Intel Xeon).", "Together these used 2.0 vCPU-hours."]}}